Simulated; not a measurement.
{"material": "amorphous Si₈₈Al₁₂ oxynitride with 11% N", "family": "silicate glasses and oxynitrides", "design": {"base": "Si", "second": "Al", "second_percent": 12, "third": null, "third_percent": 0, "fourth": null, "fourth_percent": 0, "nitrogen": 11}, "nominal_atomic_percent": {"Al": 4.23, "N": 7.13, "O": 57.65, "Si": 31.0}, "method": "One cell of this glass, which learned potentials quenched from the melt and DFT then relaxed. One cell's values scatter about the glass's. Springs kept the hot anions from pairing. So fast a quench leaves more disorder than a real glass has, and the composition may really crystallise or unmix. VASP then calculated the cells in r²SCAN+rVV10 at one k-point, without spin. A cell counts as relaxed if no force is over 0.15 eV/Å. A learned potential proposes how the ions follow a strain or a field, and directions in which it slides are pinned. That can leave one cell's modulus a fifth too high. The moduli are Voigt's averages, an upper bound. Neighbours are counted within 1.32 times the cation's usual distance to its three nearest anions, and their means are over the cations. The mean bond length averages each kind of bond's median. The formation energy is from the elements' crystals and molecules, whose runs had their own cutoff and k-meshes, with no correction. The electrons' responses are plain r²SCAN's. The spectrum is of independent electrons on a finer mesh, with the empty bands raised by HSE06's shift. Tauc's line is fitted where α is 30,000 to 200,000 per cm, and no gap is given where it ends well below the cells' lowest transitions. The index is at 633 nm, from ε∞ in a finite field, with that spectrum's dispersion.", "check_against_measurements": {"summary": "Against measurements on dense films and bulk glasses of oxides and oxynitrides, this method's mean error, and its root-mean-square error in a change, were: density 1% low and 5% (45 cases); Young's modulus 18% low and 21% (29 cases); index 1% high and 3% (34 cases); dielectric constant κ 3% low and 37% (76 cases); Tauc gap 13% low and 23% (31 cases, and 1 with no value). Over amorphous materials of all sorts, they were 1% high and 2% for 50 bond lengths, and 1% high and 13% for 53 coordination numbers. No formation energy or thermal conductivity was compared.", "properties": {"density": {"bar": "met", "least_change_taken_as_resolved": "12%"}, "Young's modulus": {"bar": "missed, with an error in a change of 21% (23% among films), against a bar of 11% and 64% for predicting no change", "least_change_taken_as_resolved": "26%"}, "refractive index": {"bar": "missed, with an error in a change of 4.1% among films, against a bar of 3.5% and 19% for predicting no change", "least_change_taken_as_resolved": "7%"}, "dielectric constant κ": {"bar": "missed, with an error in a change of 37% (45% among films), against a bar of 15% and 90% for predicting no change", "least_change_taken_as_resolved": "57%"}, "Tauc gap": {"bar": "missed, with an error in a change of 23%, against a bar of 9% and 39% for predicting no change", "least_change_taken_as_resolved": "26%"}, "mean bond length": {"bar": "missed, with an error in a change of 2.7% among films, against a bar of 2% and 22% for predicting no change", "least_change_taken_as_resolved": "4%"}, "mean coordination number": {"bar": "missed, with an error in a change of 13% (15% among films), against a bar of 10% and 69% for predicting no change", "least_change_taken_as_resolved": "17%"}}}, "atoms_in_the_cell": {"Al": 5, "N": 7, "O": 59, "Si": 31}, "density_g_per_cm3": 2.337, "youngs_modulus_gpa": 86.99, "mean_coordination": 3.972, "mean_bond_length_angstrom": 1.651, "formation_energy_ev_per_atom": -2.71, "bulk_modulus_gpa": 49.214, "shear_modulus_gpa": 36.084, "failures": [], "structure_from_the_learned_potential": {"cubic_cell_side_angstrom": 11.332, "positions_angstrom": {"Al": [[6.402, 3.883, 1.399], [7.351, 11.045, 10.201], [3.926, 7.051, 7.463], [3.605, 10.826, 4.082], [9.596, 11.135, 8.471]], "N": [[5.116, 8.046, 8.371], [2.417, 2.834, 1.607], [2.507, 6.153, 8.658], [9.735, 3.839, 7.818], [5.87, 9.889, 10.317], [4.64, 5.344, 7.235], [3.046, 10.143, 9.79]], "O": [[7.517, 0.066, 2.491], [5.026, 3.774, 2.679], [8.467, 8.899, 1.489], [6.017, 4.718, 4.857], [0.014, 9.264, 5.424], [1.492, 9.991, 7.506], [6.521, 9.727, 6.825], [8.351, 1.903, 6.511], [10.669, 2.653, 5.548], [3.741, 5.202, 0.952], [6.738, 7.346, 10.406], [3.982, 10.681, 7.282], [11.302, 5.71, 9.285], [9.201, 7.394, 10.605], [2.195, 0.959, 8.589], [9.221, 10.709, 10.236], [5.066, 2.941, 0.457], [2.677, 7.19, 6.245], [0.356, 7.611, 7.367], [1.927, 3.489, 4.189], [11.315, 2.453, 2.884], [10.424, 1.169, 7.853], [7.203, 2.929, 8.543], [5.924, 1.006, 6.927], [4.26, 2.824, 5.131], [7.619, 2.805, 1.861], [4.439, 7.47, 11.081], [4.488, 0.258, 0.624], [4.775, 5.13, 9.923], [8.15, 5.342, 9.401], [0.565, 9.786, 2.9], [7.418, 4.977, 6.941], [3.365, 3.333, 8.675], [9.423, 9.939, 3.69], [1.201, 8.199, 9.912], [2.171, 9.381, 0.838], [0.676, 4.889, 2.367], [0.816, 3.241, 8.652], [6.474, 2.092, 4.03], [7.872, 7.766, 8.167], [6.956, 1.114, 11.16], [9.036, 1.675, 3.773], [5.076, 10.765, 4.919], [6.28, 5.447, 0.743], [11.166, 0.371, 4.544], [7.823, 0.305, 8.54], [0.698, 5.129, 6.834], [1.261, 6.134, 0.111], [10.76, 8.982, 0.422], [9.827, 11.193, 1.338], [6.215, 7.135, 6.114], [3.109, 9.439, 3.259], [10.186, 9.71, 7.775], [2.119, 2.38, 6.499], [2.679, 0.885, 4.361], [1.507, 7.389, 2.416], [10.365, 6.755, 1.57], [0.531, 10.806, 10.603], [4.829, 0.974, 9.724]], "Si": [[1.858, 8.966, 2.375], [2.121, 2.473, 8.091], [5.46, 3.337, 4.237], [2.714, 2.361, 5.015], [9.597, 7.917, 0.748], [11.265, 4.512, 8.17], [5.457, 8.258, 10.027], [5.385, 1.443, 11.208], [9.873, 2.36, 6.921], [7.656, 1.649, 2.992], [0.628, 6.285, 1.611], [4.443, 10.834, 10.46], [8.751, 10.344, 2.28], [6.027, 5.487, 6.3], [7.239, 1.57, 7.631], [1.681, 9.57, 10.658], [3.767, 3.661, 1.445], [1.253, 6.564, 9.892], [4.889, 5.903, 0.021], [1.5, 6.509, 7.097], [8.124, 4.271, 8.193], [8.042, 6.942, 9.586], [10.578, 1.821, 4.153], [6.491, 8.189, 7.358], [10.969, 10.162, 4.155], [1.291, 3.409, 2.678], [0.162, 9.182, 7.034], [5.388, 10.864, 6.478], [2.676, 10.804, 8.223], [3.846, 4.86, 8.634], [10.449, 10.506, 0.012]]}}, "structure_relaxed_by_dft": {"cubic_cell_side_angstrom": 11.331, "positions_angstrom": {"Al": [[6.416, 3.888, 1.391], [7.353, 11.05, 10.211], [3.958, 7.045, 7.43], [3.592, 10.836, 4.076], [9.59, 11.132, 8.483]], "N": [[5.115, 8.043, 8.375], [2.442, 2.813, 1.639], [2.507, 6.148, 8.656], [9.732, 3.839, 7.808], [5.872, 9.896, 10.319], [4.635, 5.324, 7.235], [3.049, 10.138, 9.789]], "O": [[7.515, 0.067, 2.481], [5.04, 3.775, 2.673], [8.473, 8.902, 1.479], [6.014, 4.715, 4.855], [11.331, 9.251, 5.434], [1.488, 9.986, 7.51], [6.507, 9.734, 6.817], [8.352, 1.896, 6.508], [10.679, 2.648, 5.55], [3.742, 5.206, 0.96], [6.744, 7.349, 10.402], [3.976, 10.694, 7.279], [11.297, 5.713, 9.277], [9.214, 7.414, 10.587], [2.185, 0.954, 8.598], [9.216, 10.706, 10.245], [5.07, 2.953, 0.455], [2.687, 7.175, 6.237], [0.369, 7.605, 7.375], [1.921, 3.499, 4.2], [11.325, 2.44, 2.889], [10.421, 1.161, 7.856], [7.203, 2.937, 8.538], [5.922, 1.016, 6.925], [4.259, 2.818, 5.117], [7.628, 2.809, 1.861], [4.443, 7.479, 11.087], [4.486, 0.276, 0.619], [4.776, 5.14, 9.927], [8.155, 5.354, 9.391], [0.554, 9.766, 2.906], [7.42, 4.981, 6.931], [3.356, 3.333, 8.702], [9.412, 9.939, 3.695], [1.199, 8.2, 9.912], [2.17, 9.381, 0.846], [0.683, 4.876, 2.352], [0.806, 3.238, 8.646], [6.477, 2.089, 4.025], [7.869, 7.779, 8.157], [6.954, 1.137, 11.144], [9.04, 1.665, 3.777], [5.062, 10.785, 4.911], [6.282, 5.456, 0.747], [11.163, 0.359, 4.553], [7.822, 0.307, 8.546], [0.703, 5.126, 6.83], [1.262, 6.129, 0.103], [10.769, 8.985, 0.428], [9.839, 11.194, 1.348], [6.176, 7.135, 6.125], [3.098, 9.433, 3.278], [10.184, 9.702, 7.796], [2.136, 2.387, 6.513], [2.662, 0.89, 4.363], [1.505, 7.38, 2.413], [10.366, 6.748, 1.554], [0.531, 10.798, 10.593], [4.821, 0.986, 9.711]], "Si": [[1.855, 8.96, 2.38], [2.12, 2.469, 8.107], [5.462, 3.333, 4.233], [2.707, 2.366, 5.022], [9.603, 7.918, 0.74], [11.259, 4.513, 8.163], [5.46, 8.265, 10.029], [5.38, 1.459, 11.192], [9.877, 2.353, 6.92], [7.665, 1.646, 2.988], [0.631, 6.276, 1.603], [4.443, 10.839, 10.455], [8.75, 10.343, 2.278], [6.022, 5.479, 6.301], [7.239, 1.571, 7.634], [1.686, 9.568, 10.662], [3.776, 3.664, 1.457], [1.253, 6.565, 9.885], [4.889, 5.912, 0.026], [1.513, 6.502, 7.103], [8.126, 4.278, 8.187], [8.048, 6.955, 9.578], [10.584, 1.812, 4.156], [6.481, 8.198, 7.357], [10.96, 10.15, 4.162], [1.297, 3.401, 2.683], [0.157, 9.175, 7.044], [5.379, 10.877, 6.472], [2.672, 10.8, 8.226], [3.844, 4.86, 8.64], [10.453, 10.51, 0.015]]}}, "run_times": ["melt and quench on the learned potential PET-MAD-S 1.6 (with VASP's single points, to correct its pressure), 6 runs (97 to 102 atoms): 3,459 to 5,786 s each on 4 vCPUs (AMD EPYC, Intel Xeon).", "r²SCAN+rVV10 relaxation in VASP, 6 runs (97 to 102 atoms): 237 to 842 s each on 16 vCPUs (AMD EPYC, Intel Xeon).", "r²SCAN response to a field in VASP, 4 runs (97 to 102 atoms): 805 to 2,340 s each on 16 vCPUs (AMD EPYC, Intel Xeon).", "r²SCAN+rVV10 force constants in VASP, 4 runs (97 to 102 atoms): 470 to 1,044 s each on 16 vCPUs (AMD EPYC, Intel Xeon).", "r²SCAN+rVV10 elastic constants in VASP, 6 runs (97 to 102 atoms): 633 to 1,808 s each on 16 vCPUs (AMD EPYC, Intel Xeon).", "HSE06 levels in VASP, 4 runs (97 to 102 atoms): 151 to 177 s each on 16 vCPUs (AMD EPYC, Intel Xeon).", "r²SCAN optical spectrum in VASP, 4 runs (97 to 102 atoms): 413 to 809 s each on 16 vCPUs (AMD EPYC, Intel Xeon).", "r²SCAN response to a field in VASP (again, by damped steps, as the Born charges had missed their sum rule), 2 runs (102 atoms): 2,378 to 2,935 s each on 16 vCPUs (AMD EPYC)."]}